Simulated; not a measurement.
{"title": "HF breaking the last Ge–Ge back bond of (*Ge)GeHCl₂, with H₂O as the proton's relay, on Ge(111), with one H on each top Ge atom", "sort": "cleavage of the last back bond", "process": "chemical etching, by neutral molecules or atoms in a vacuum, with no ions, light or solvent", "equation": "(*Ge)GeHCl₂ + HF(g) + H₂O(g) → *GeH + GeHCl₂F(g) + H₂O(g)", "notation": "A star marks an atom that is bound to the rest of the solid, a dot a dangling bond, and (g) one molecule or atom in the gas.", "surface": "Ge(111), with one H on each top Ge atom. In place of one H, a further Ge atom with H, Cl and Cl was bound to the surface.", "molecules": ["HF, hydrogen fluoride", "H₂O, water"], "series": [{"series": "A molecule breaks one of a surface atom's bonds (the etchant: HF; the surface: Ge(111), with one H on each top Ge atom; the site: 1; the bond: to *Ge (a back bond); the atom's end groups: HCl₂; the atom's bonds to the solid: 1; the added atom: Ge)", "what_changes": "the proton's relay", "here": "H₂O"}, {"series": "A molecule breaks one of a surface atom's bonds (the etchant: HF; the proton's relay: H₂O; the surface: Ge(111), with one H on each top Ge atom; the site: 1; the bond: to *Ge (a back bond); the atom's bonds to the solid: 1; the added atom: Ge)", "what_changes": "the atom's end groups", "here": "HCl₂"}], "method": {"slab": "The slab was cut from the bulk crystal, with 3 bilayers and an H-capped back. The lowest bilayer and its H are held. For this record DFT relaxed all but the 27 held atoms of the slab's 75 (Ge₅₅H₁₈Cl₂), in a periodic cell of 12.00 by 12.00 Å at 120° (1.25 nm²) that is 27.5 Å high. The cell's sides and the held atoms' places were set beforehand, with our DFT code, another plane-wave PAW code.", "dft": "Plane-wave PAW DFT in VASP 6.6.1, with a cutoff of 500 eV, a 2×2 mesh of k-points shifted from Γ by 0.5 and 0.5 of a step, Gaussian smearing of 0.01 eV and a dipole correction. Each gas is one molecule in a box, at the same cutoff. The PAW datasets are VASP's Cl_h, F_GW_new, Ge_GW, Ge_d, H_GW and O_GW_new, whose projectors are applied in real space on slabs. Of an element's two, the one with the d shell as valence is for its atoms in the bonds that the search named, those that leave, those bound to N, O or F before the step, and a gas's. Structures were converged on r²SCAN+rVV10's own forces, to 0.045 eV/Å unless a doubt says otherwise, by our optimiser, in which a learned potential only chooses the next point. Each energy is then a single point from a fresh start, with its total moment held at a whole number. Where a closed shell on a slab had orbitals that polarise easily, or a narrow gap, a start with opposed moments was tried too, and a triplet if that won, if the gap was narrow or, in r²SCAN+rVV10, if one atom had filled and empty levels close together. A molecule with a small gap was tried at other total moments. Other methods began from r²SCAN+rVV10's moments, and on a slab kept an open shell's total. The lowest state is given, and that search can miss a lower one. The values in HSE06-D3(BJ), rev-vdW-DF2 and RPBE are such single points on r²SCAN+rVV10's structures, and not those methods' own minima or saddles. RPBE has no dispersion term, so can put a state that dispersion binds, as it does a large adsorbed molecule, far too high. Short launches in RPBE start each run, seed its spins, and print the charges of r²SCAN+rVV10's orbitals, which they then hold still. Their energies and forces, of which VASP can warn, aren't used. HSE06's exact exchange is on VASP's coarser grid (PRECFOCK = Fast), which by an estimate puts about 1% of such cases off by 0.02 to 0.05 eV, or over 10% of a small value.", "search": "Paths were searched with the potential PET-MAD (PET-MAD-S 1.6, learned from r²SCAN without spin), with D3(BJ) added. From 1 choice of reacting atoms it relaxed 163 poses with the bonds half made, tried to climb from 16 of them to saddles, and drove the bonds from 16 other starts, and found 25 paths, repeats included. 5 of the lowest paths were then tried in DFT. The record gives one that runs downhill from the gas if there is one, and otherwise the lowest, preferring those without side reactions. Each saddle has a negative curvature in DFT, and was followed down on both sides. A lower path, or another reaction altogether, may exist. Any barrier between the gas and the path's start wasn't searched for in DFT. Beside those counts, a second search from 27 new starts, with another learned potential, offered DFT two further paths. The lowest product was also sought by a second search, from new starts.", "clusters": "A value “on a cluster” is the slab's in HSE06-D3(BJ), plus the named method's less HSE06-D3(BJ)'s on H13Cl2FGe5O, which is cut from each structure around the reacting atoms, with H on its 9 cut bonds. A gas is its own cluster. Those runs are PySCF's, all-electron and scalar-relativistic (X2C), with density fitting and no counterpoise correction. The functionals are in x2c-TZVPPall with added diffuse functions, and the VV10 and rVV10 terms are evaluated on densities that were converged without them. Whatever the cluster leaves out, such as most of a molecule's binding by dispersion, stays the hybrid's. As a test of the cut, the change from r²SCAN+rVV10 to HSE06-D3(BJ) in the barrier differs by 0.01 eV between cluster and slab, or 0% of that value. In six steps of deposition, ωB97M-V's values on a cluster lay a mean 0.07 eV (6%) from its values on the whole slab in our DFT code, mostly binding more, and 0.19 eV (25%) for one adsorption.", "zero_point_terms": "They are harmonic, from the vibrations of 13 atoms at and around the reacting bonds, with all the others held. DFT's are from central differences of 0.03 Å, which soften the turning of an X–H, so that a free H₂'s or HF's reads up to about 200i cm⁻¹. "}, "known_errors": ["Where 17 saddles from the same search were set against experiments, mostly for small molecules on silicon and metals, r²SCAN+rVV10's energy from the gas was off by 0.38 eV on average (70% of their mean size), and too low in 16. Against seven measured activation energies of eliminations from silanes, halodisilanes and germanes in the gas, r²SCAN+rVV10 with zero-point terms was off by 0.18 eV on average (8%), and missed our mark on the changes between like reactions (0.28 eV off, or about 100% of their mean size). On those molecules ωB97M-V (7%) and CCSD(T) (5%) met our marks. The highest step of one atom's removal didn't predict the measured activation energies of eight whole etches of Si and SiO₂, and missed our mark. Three of those, all by halogens or their atoms, had a stage for which no path to a stable product was found, and the other five were off by 0.8 eV on average (about 80%). These checks, and any counts of repeated searches, are from calculations in our DFT code, another code. The quickest 26 of 28 steps that were searched afresh in both codes had the same sort of outcome, though in one a search found only a part of the path. Their r²SCAN+rVV10 barriers and other energies differed by a mean 0.018 eV (under 2%), and by at most 0.05 eV but for two reaction energies (0.13 and 0.28 eV), whose searches probably found different products. The other 2 weren't compared.", "In a random 44 steps with a whole barrier, a harder search from another seed moved that by a mean 0.04 eV (3%), and lowered no highest saddle by over 0.05 eV, but in two it found only a barrier 0.3 or 0.5 eV (5 or 48%) higher. Of eight with a partial or stray path, it lowered one by 1.05 eV (75% of those barriers' mean). Of 11 with no barrier, it gave a saddle in one. ", "Energies are electronic ones, extrapolated to no smearing, with no zero-point, thermal or entropy terms and no spin–orbit coupling. They hold for this slab and coverage, and the slab's size wasn't varied for this case."], "doubts": ["Some of these results are doubtful; see the notes after them."], "reacting_bonds": {"mechanism_searched": "The reacting Ge atom gains F, and the Ge atom from which it parts gains H. The proton goes by way of H₂O, which takes it and gives up one of its own.", "site_and_mechanism": "by a relay", "bonds_to_form": ["Ge72–F76", "O78–H77", "Ge46–H79"], "bonds_to_break": ["F76–H77", "O78–H79", "Ge72–Ge46"]}, "outcome": "Two saddles were found on the path.", "values": [{"quantity": "barrier"}, {"quantity": "saddle's energy from the gas"}, {"quantity": "reverse barrier"}, {"quantity": "largest rise"}, {"quantity": "adsorption energy", "definition": "The energy of the adsorbed complex less that of the reactants apart. It's negative where the gas binds, before it reacts. Only places near the reacting sites were searched.", "eV": {"r²SCAN+rVV10": -0.89, "HSE06-D3(BJ)": -0.8, "rev-vdW-DF2": -0.83, "RPBE": -0.38, "ωB97M-V on a cluster": -0.74}, "agreement": "The slab's 3 methods with dispersion agree on the sign, and span 0.09 eV, or 10% of r²SCAN+rVV10's value. RPBE, without dispersion, has the same sign as r²SCAN+rVV10.", "zero_point_term_to_add_eV": {"r²SCAN+rVV10": 0.16}}, {"quantity": "reaction energy", "definition": "The energy of the products apart less that of the reactants apart. It's negative where the step releases energy. The surface after was relaxed from this path's end, and may not be in its lowest form.", "eV": {"r²SCAN+rVV10": 0.21, "HSE06-D3(BJ)": 0.52, "rev-vdW-DF2": 0.31, "RPBE": -0.19, "ωB97M-V on a cluster": 0.33}, "agreement": "The slab's 3 methods with dispersion agree on the sign, and span 0.31 eV, or 148% of r²SCAN+rVV10's value. RPBE, without dispersion, has the opposite sign to r²SCAN+rVV10.", "zero_point_term_to_add_eV": {"r²SCAN+rVV10": 0.0}}, {"quantity": "reaction energy before anything leaves", "definition": "The energy of the path's end less that of the reactants apart.", "eV": {"r²SCAN+rVV10": -0.27, "HSE06-D3(BJ)": -0.06, "rev-vdW-DF2": -0.15, "RPBE": 0.03, "ωB97M-V on a cluster": -0.22}, "agreement": "The slab's 3 methods with dispersion agree on the sign, and span 0.21 eV, or 78% of r²SCAN+rVV10's value.", "zero_point_term_to_add_eV": {"r²SCAN+rVV10": 0.06}}, {"quantity": "desorption energy of what leaves", "definition": "The energy of the products apart less that of the path's end. It includes the surface's relaxation afterwards, and no barrier to it was searched for.", "eV": {"r²SCAN+rVV10": 0.49, "HSE06-D3(BJ)": 0.59, "rev-vdW-DF2": 0.46, "RPBE": -0.22, "ωB97M-V on a cluster": 0.55}, "agreement": "The slab's 3 methods with dispersion agree on the sign, and span 0.13 eV, or 27% of r²SCAN+rVV10's value. RPBE, without dispersion, has the opposite sign to r²SCAN+rVV10.", "zero_point_term_to_add_eV": {"r²SCAN+rVV10": -0.06}}], "notes": ["Where two minima follow each other on the path, the saddle between them wasn't located. They can differ in conformation or in bonding.", "A separate search over sites and conformers found no product of this equation alone that lies more than 0.05 eV below this path's."], "states": {"about": "All of these are r²SCAN+rVV10's, unless a key names another method. An atom's number is its place in the cell, and a bonded neighbour is any atom within about 1.3 times the sum of the covalent radii, which at a saddle can be a mere contact. Energies count from the surface before the step, with any arriving gas far away. An imaginary wavenumber is from DFT's curvature along a direction that the optimiser's model gave, so its size is roughly a lower limit. Stiff vibrations are the harmonic ones above 1300 cm⁻¹, of the atoms around the reacting bonds alone. A slab's gap and edges are those of the whole thin slab at its k-points, surface states and underside included, so they aren't the material's own. Those points omit Γ, so they can overstate even the slab's gap, and serve only to compare states. Where a molecule has no bound empty level, its LUMO is a state of its box. The dipole is the whole cell's, and is positive where its positive end is on top. Bader's charges are left out where their basins were doubtful, and on a slab with covalent bonds between like atoms, where their signs can mislead. Hirshfeld's are on another scale, and are usually several times smaller. ", "in_order": [{"state": "the surface before the step", "is": "a minimum", "lengths_Å": {"Ge72–Ge46": 2.43}, "stiff_vibrations_per_cm": [2101], "bonded_neighbours_Å": {"Ge46": "Ge72 2.43, Ge39 2.44, Ge40 2.44, Ge37 2.44", "Ge72": "H73 1.53, Cl74 2.17, Cl75 2.17, Ge46 2.43"}, "hirshfeld_charges_e": {"Ge46": 0.0, "Ge72": 0.27}, "gap_eV": {"r²SCAN+rVV10": 1.49, "HSE06-D3(BJ)": 1.82}, "band_edges_from_the_vacuum_eV": {"r²SCAN+rVV10": {"highest_filled": -5.13, "lowest_empty": -3.64}, "HSE06-D3(BJ)": {"highest_filled": -5.32, "lowest_empty": -3.5}}, "dipole_e_Å": -0.3}, {"state": "the first arriving gas", "is": "a molecule of HF", "lengths_Å": {"F76–H77": 0.92}, "stiff_vibrations_per_cm": [4055], "bonded_neighbours_Å": {"F76": "H77 0.92", "H77": "F76 0.92"}, "hirshfeld_charges_e": {"F76": -0.22, "H77": 0.22}, "homo_lumo_gap_eV": {"r²SCAN+rVV10": 9.72, "HSE06-D3(BJ)": 10.73}}, {"state": "the second arriving gas", "is": "a molecule of H₂O", "lengths_Å": {"O78–H79": 0.96}, "stiff_vibrations_per_cm": [1629, 3778, 3882], "bonded_neighbours_Å": {"O78": "H79 0.96, H80 0.96", "H79": "O78 0.96"}, "hirshfeld_charges_e": {"O78": -0.31, "H79": 0.15}, "homo_lumo_gap_eV": {"r²SCAN+rVV10": 7.19, "HSE06-D3(BJ)": 7.95}}, {"state": "the adsorbed complex", "is": "a minimum off the path, the lowest that was found with the gas whole, which may lie at another site", "energy_eV": -0.89, "lengths_Å": {"O78–H77": 1.53, "F76–H77": 0.97, "O78–H79": 0.97, "H80–Cl75": 2.32, "H79–Cl74": 2.58}, "stiff_vibrations_per_cm": [1643, 2096, 3045, 3653, 3762], "bonded_neighbours_Å": {"Cl74": "Ge72 2.19", "Cl75": "Ge72 2.19", "F76": "H77 0.97", "H77": "F76 0.97", "O78": "H79 0.97, H80 0.97", "H79": "O78 0.97", "H80": "O78 0.97"}, "hirshfeld_charges_e": {"Cl74": -0.12, "Cl75": -0.1, "F76": -0.23, "H77": 0.11, "O78": -0.22, "H79": 0.15, "H80": 0.12}, "gap_eV": {"r²SCAN+rVV10": 1.47, "HSE06-D3(BJ)": 1.8}, "dipole_e_Å": -0.2}, {"state": "the path's start", "is": "a minimum", "energy_eV": -0.77, "lengths_Å": {"Ge72–F76": 3.82, "O78–H77": 1.59, "Ge46–H79": 4.83, "F76–H77": 0.96, "O78–H79": 0.97, "Ge72–Ge46": 2.43}}, {"state": "saddle 1", "is": "a saddle", "energy_eV": 1.14, "lengths_Å": {"Ge72–F76": 1.79, "O78–H77": 1.01, "Ge46–H79": 3.7, "F76–H77": 1.54, "O78–H79": 1.02, "Ge72–Ge46": 3.48}, "angles_deg": {"H77–F76–Ge72": 115, "Ge46–Ge72–F76": 72, "F76–H77–O78": 167, "H79–O78–H77": 110, "O78–H79–Ge46": 93, "Ge72–Ge46–H79": 68}, "stiff_vibrations_per_cm": [1585, 1667, 2178, 2549, 2809, 3038], "bonded_neighbours_Å": {"Ge46": "Ge39 2.49, Ge40 2.49, Ge37 2.49", "Ge72": "H73 1.52, F76 1.79, Cl75 2.12, Cl74 2.13", "F76": "Ge72 1.79", "H77": "O78 1.01", "O78": "H77 1.01, H79 1.02, H80 1.03", "H79": "O78 1.02"}, "hirshfeld_charges_e": {"Ge46": -0.1, "Ge72": 0.45, "F76": -0.18, "H77": 0.14, "O78": -0.09, "H79": 0.14}, "gap_eV": {"r²SCAN+rVV10": 1.14, "HSE06-D3(BJ)": 1.61}, "dipole_e_Å": 0.55}, {"state": "intermediate 1", "is": "a minimum", "energy_eV": 1.06, "lengths_Å": {"Ge72–F76": 1.76, "O78–H77": 1.0, "Ge46–H79": 3.59, "F76–H77": 1.65, "O78–H79": 1.03, "Ge72–Ge46": 4.08}}, {"state": "intermediate 2", "is": "a minimum", "energy_eV": 1.06, "lengths_Å": {"Ge72–F76": 1.76, "O78–H77": 1.0, "Ge46–H79": 3.66, "F76–H77": 1.63, "O78–H79": 1.03, "Ge72–Ge46": 4.09}}, {"state": "saddle 2", "is": "a saddle", "energy_eV": 1.16, "lengths_Å": {"Ge72–F76": 1.77, "O78–H77": 1.0, "Ge46–H79": 2.8, "F76–H77": 1.62, "O78–H79": 0.99, "Ge72–Ge46": 4.43}, "angles_deg": {"H77–F76–Ge72": 148, "Ge46–Ge72–F76": 61, "F76–H77–O78": 161, "H79–O78–H77": 106, "O78–H79–Ge46": 118, "Ge72–Ge46–H79": 75}, "imaginary_wavenumber_per_cm": 288, "stiff_vibrations_per_cm": [1609, 1622, 2204, 2255, 3214, 3306], "bonded_neighbours_Å": {"Ge46": "Ge40 2.49, Ge39 2.49, Ge37 2.49", "Ge72": "H73 1.51, F76 1.77, Cl74 2.10, Cl75 2.10", "F76": "Ge72 1.77", "H77": "O78 1.00", "O78": "H79 0.99, H77 1.00, H80 1.05", "H79": "O78 0.99"}, "hirshfeld_charges_e": {"Ge46": -0.13, "Ge72": 0.48, "F76": -0.19, "H77": 0.15, "O78": -0.08, "H79": 0.16}, "gap_eV": {"r²SCAN+rVV10": 1.26, "HSE06-D3(BJ)": 1.75}, "dipole_e_Å": 0.94}, {"state": "the path's end", "is": "a minimum", "energy_eV": -0.27, "lengths_Å": {"Ge72–F76": 1.74, "O78–H77": 0.97, "Ge46–H79": 1.54, "F76–H77": 1.98, "O78–H79": 2.88, "Ge72–Ge46": 4.83}, "stiff_vibrations_per_cm": [1631, 2096, 2208, 3732, 3830], "bonded_neighbours_Å": {"Ge46": "H79 1.54, Ge39 2.43, Ge40 2.43, Ge37 2.44", "Ge72": "H73 1.51, F76 1.74, Cl75 2.11, Cl74 2.11", "F76": "Ge72 1.74", "H77": "O78 0.97", "O78": "H80 0.96, H77 0.97", "H79": "Ge46 1.54"}, "hirshfeld_charges_e": {"Ge46": 0.05, "Ge72": 0.5, "F76": -0.19, "H77": 0.11, "O78": -0.31, "H79": -0.07}, "gap_eV": {"r²SCAN+rVV10": 1.48, "HSE06-D3(BJ)": 1.82}, "dipole_e_Å": 0.27}, {"state": "the surface after the step", "is": "a minimum", "lengths_Å": {"Ge46–H79": 1.54}, "stiff_vibrations_per_cm": [2038], "bonded_neighbours_Å": {"Ge46": "H79 1.54, Ge40 2.44, Ge39 2.44, Ge37 2.44", "H79": "Ge46 1.54"}, "hirshfeld_charges_e": {"Ge46": 0.05, "H79": -0.06}, "gap_eV": {"r²SCAN+rVV10": 1.49, "HSE06-D3(BJ)": 1.82}, "band_edges_from_the_vacuum_eV": {"r²SCAN+rVV10": {"highest_filled": -4.69, "lowest_empty": -3.2}, "HSE06-D3(BJ)": {"highest_filled": -4.86, "lowest_empty": -3.04}}, "dipole_e_Å": 0.0}, {"state": "the first leaving gas", "is": "a molecule of GeHCl₂F", "lengths_Å": {"Ge72–F76": 1.72}, "stiff_vibrations_per_cm": [2207], "bonded_neighbours_Å": {"Ge72": "H73 1.51, F76 1.72, Cl74 2.12, Cl75 2.12", "F76": "Ge72 1.72"}, "hirshfeld_charges_e": {"Ge72": 0.48, "F76": -0.23}, "homo_lumo_gap_eV": {"r²SCAN+rVV10": 6.43, "HSE06-D3(BJ)": 7.43}}, {"state": "the second leaving gas", "is": "a molecule of H₂O", "lengths_Å": {"O78–H77": 0.96}, "stiff_vibrations_per_cm": [1629, 3780, 3883], "bonded_neighbours_Å": {"H77": "O78 0.96", "O78": "H80 0.96, H77 0.96"}, "hirshfeld_charges_e": {"H77": 0.15, "O78": -0.31}, "homo_lumo_gap_eV": {"r²SCAN+rVV10": 7.19, "HSE06-D3(BJ)": 7.95}}]}, "structures": {"about": "Positions in Å of the reacting groups and the atoms that hold them, with the vacuum along +z. The minima and saddles are r²SCAN+rVV10's. The slab is periodic in its plane, so two bonded atoms may be printed a cell apart.", "the path's start": "Ge37 1.99 8.09 14.05; Ge39 4.00 4.59 14.06; Ge40 6.02 8.09 14.09; Ge46 4.00 6.92 14.81; Ge72 3.86 6.87 17.23; H73 2.70 6.16 17.94; Cl74 5.66 5.89 18.02; Cl75 3.95 8.88 18.03; F76 1.77 4.05 18.74; H77 2.62 3.62 18.69; O78 4.10 3.06 18.52; H79 4.71 3.81 18.43; H80 4.28 2.50 17.76", "saddle 1": "Ge37 2.12 8.02 14.13; Ge39 3.99 4.76 14.06; Ge40 5.91 8.01 14.14; Ge46 4.01 6.90 15.31; Ge72 4.26 7.27 18.76; H73 4.09 7.34 20.27; Cl74 6.19 6.46 18.37; Cl75 3.79 9.21 18.03; F76 3.08 5.97 18.41; H77 3.69 4.67 17.84; O78 3.89 3.73 17.54; H79 4.75 3.70 17.00; H80 3.11 3.49 16.91", "saddle 2": "Ge37 2.11 8.01 14.13; Ge39 4.01 4.77 14.03; Ge40 5.90 8.02 14.12; Ge46 4.01 6.91 15.30; Ge72 2.83 8.15 19.39; H73 2.87 8.25 20.90; Cl74 4.33 9.26 18.43; Cl75 0.92 8.53 18.59; F76 3.14 6.45 19.06; H77 3.43 5.28 17.97; O78 3.71 4.42 17.56; H79 4.42 4.65 16.91; H80 2.93 4.02 16.99", "the path's end": "Ge37 2.00 8.07 14.09; Ge39 4.01 4.61 14.08; Ge40 6.01 8.08 14.06; Ge46 4.02 6.92 14.85; Ge72 2.10 8.14 19.12; H73 2.18 7.72 20.57; Cl74 3.83 9.17 18.48; Cl75 0.36 9.24 18.66; F76 2.00 6.70 18.15; H77 3.33 5.25 17.96; O78 4.03 4.60 18.09; H79 4.06 6.92 16.39; H80 3.66 3.79 17.72"}, "notes_on_the_results": {"doubts": ["Another proposed path, which might be lower, came to nothing in DFT. It reacted in another way first."]}, "run_times": ["relaxations with the learned potential PET-MAD and D3(BJ) (75 atoms): 42 s on 8 vCPUs (AMD EPYC).", "search for the step's paths with the learned potential PET-MAD and D3(BJ) (80 atoms): 2,399 s on 16 vCPUs (Intel Xeon).", "starts for a second search with the learned potential PET-MAD and D3(BJ) (80 atoms): 230 s on 8 vCPUs (AMD EPYC).", "searches for saddles and their ends with a learned potential, and not DFT (80 atoms): 231 s on one shared H100.", "single points on a second search's paths with the learned potential PET-MAD and D3(BJ) (80 atoms): 63 s on 4 vCPUs (Intel Xeon).", "search for the lowest product with the learned potential PET-MAD and D3(BJ), 2 runs (77 to 80 atoms): 104 to 130 s each on 16 vCPUs (AMD EPYC).", "first guesses at the step's saddles with the learned potential PET-MAD and D3(BJ) (77 atoms): 255 s on 16 vCPUs (AMD EPYC).", "relaxations with a learned potential, and not DFT (72 atoms): 8 s on one shared H100.", "checks of the proposed structures with the learned potential PET-MAD and D3(BJ) (77 atoms): 44 s on 8 vCPUs (AMD EPYC).", "single points of a molecule or a capped cluster in HSE06-D3(BJ), ωB97M-V, r²SCAN+rVV10, in a triple-zeta basis, in PySCF, 5 runs (17 to 22 atoms): 142 to 224 s each on 16 vCPUs (AMD EPYC, Intel Xeon).", "single points of a molecule or a capped cluster in HSE06-D3(BJ), ωB97M-V, r²SCAN+rVV10, in a triple-zeta basis, in PySCF, 5 runs (2 to 14 atoms): 10 to 73 s each on 8 vCPUs (AMD EPYC)."]}